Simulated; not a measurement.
{"series": "on bare Pt(111): ZnEt₂ loses one Et after another, the first as it arrives from the gas", "what_changes": "the number of ligands already lost", "about": "These values are gathered from the members' own records, and the series may have further members that aren't given here. A pair of members is compared in the methods that have both. The methods disagree on it if two put it in opposite orders, each by more than any stated margin, and it's otherwise too close to tell if one is within that margin. Signs are counted likewise. A percentage is null where the mean size is within the margin. Agreement between methods doesn't show that they're right.", "quantities": [{"quantity": "the largest rise on the whole way from the reactants to the products, any desorption included, in eV", "methods_and_checks": [{"for": ["0"], "about": "Plane-wave PAW DFT on slabs in the DFT code, with no zero-point terms. A learned potential proposed the structures, r²SCAN+rVV10 converged them, and any other method is a single point on those. This sort of step missed our check against measurements. Against 10 barriers from the gas to the dissociation of H₂, CH₄ and NH₃ on elemental metals, derived from experiments, r²SCAN+rVV10 was off by 0.34 eV on average (55% of their mean size), and too low in 9. Of 24 differences over 0.3 eV between those cases, r²SCAN+rVV10 had the right sign in 24, and was off by 0.26 eV (35%) on average. Most of the references are for a rigid face, where ours relaxes. That of H₂ on Ru is on the way in from the gas, where ours is a later saddle. No precursor was checked. RPBE has no dispersion term, so can put a state that dispersion binds, as it does a large adsorbed molecule, far too high. The methods' agreement is therefore also counted without it."}, {"for": ["1"], "about": "Plane-wave PAW DFT on slabs in the DFT code, with no zero-point terms. A learned potential proposed the structures, r²SCAN+rVV10 converged them, and any other method is a single point on those. This sort of step hasn't been checked against measurements. Where 17 of our saddles' energies from the gas were set against experiments, mostly for small molecules on silicon and metals, r²SCAN+rVV10 was off by 0.38 eV on average (70% of their mean size), and too low in 16. On the same structures the error was 0.30 eV (55%) in rev-vdW-DF2, 0.28 eV (51%) in RPBE. RPBE has no dispersion term, so can put a state that dispersion binds, as it does a large adsorbed molecule, far too high. The methods' agreement is therefore also counted without it."}], "members": [{"member": "0", "note": "No saddle was found. Its own record lists a doubt.", "r²SCAN+rVV10": 0.0}, {"member": "1", "note": "Its own record lists a doubt.", "r²SCAN+rVV10": 0.63, "rev-vdW-DF2": 0.71, "RPBE": 1.05}]}, {"quantity": "the reaction energy, in eV", "methods_and_checks": [{"for": ["0"], "about": "Plane-wave PAW DFT on slabs in the DFT code, with no zero-point terms. A learned potential proposed the structures, r²SCAN+rVV10 converged them, and any other method is a single point on those. This sort of step missed our check against measurements. Against 10 barriers from the gas to the dissociation of H₂, CH₄ and NH₃ on elemental metals, derived from experiments, r²SCAN+rVV10 was off by 0.34 eV on average (55% of their mean size), and too low in 9. Of 24 differences over 0.3 eV between those cases, r²SCAN+rVV10 had the right sign in 24, and was off by 0.26 eV (35%) on average. Most of the references are for a rigid face, where ours relaxes. That of H₂ on Ru is on the way in from the gas, where ours is a later saddle. No precursor was checked. RPBE has no dispersion term, so can put a state that dispersion binds, as it does a large adsorbed molecule, far too high. The methods' agreement is therefore also counted without it."}, {"for": ["1"], "about": "Plane-wave PAW DFT on slabs in the DFT code, with no zero-point terms. A learned potential proposed the structures, r²SCAN+rVV10 converged them, and any other method is a single point on those. This sort of step hasn't been checked against measurements. Where 17 of our saddles' energies from the gas were set against experiments, mostly for small molecules on silicon and metals, r²SCAN+rVV10 was off by 0.38 eV on average (70% of their mean size), and too low in 16. On the same structures the error was 0.30 eV (55%) in rev-vdW-DF2, 0.28 eV (51%) in RPBE. RPBE has no dispersion term, so can put a state that dispersion binds, as it does a large adsorbed molecule, far too high. The methods' agreement is therefore also counted without it."}], "members": [{"member": "0", "note": "Its own record lists a doubt.", "r²SCAN+rVV10": -3.34, "rev-vdW-DF2": -2.86, "RPBE": -1.56}, {"member": "1", "note": "Its own record lists a doubt.", "r²SCAN+rVV10": -0.09, "rev-vdW-DF2": -0.06, "RPBE": 0.35}], "agreement": {"margin": 0.03, "all methods but RPBE": {"on_each_member's_sign": {"agree": 2, "disagree": 0}, "on_each_pair's_order": {"agree": 1, "disagree": 0}}, "all methods": {"on_each_member's_sign": {"agree": 1, "disagree": 1}, "on_each_pair's_order": {"agree": 1, "disagree": 0}}, "rev-vdW-DF2 against r²SCAN+rVV10": {"on_each_member's_sign": {"agree": 2, "disagree": 0}, "on_each_pair's_order": {"agree": 1, "disagree": 0}, "mean_difference": 0.255, "mean_absolute_difference_as_percent_of_the_mean_size": 14.9, "mean_absolute_difference_in_changes_between_members_as_percent_of_their_mean_size": 13.8}, "RPBE against r²SCAN+rVV10": {"on_each_member's_sign": {"agree": 1, "disagree": 1}, "on_each_pair's_order": {"agree": 1, "disagree": 0}, "mean_difference": 1.11, "mean_absolute_difference_as_percent_of_the_mean_size": 64.7, "mean_absolute_difference_in_changes_between_members_as_percent_of_their_mean_size": 41.2}}}]}